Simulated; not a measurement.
{"formula": "LaRhTe", "space_group": "F-43m", "property": "refractive index and optical absorption", "method": {"name": "r²SCAN+rVV10 by independent particles, moved to HSE06's gap, without excitons, local fields, phonons or spin–orbit coupling", "program": "dft", "known_error": "In our tests on 54 crystals with direct gaps over 1.2 eV, it missed the refractive index measured below the gap by 3% on average, while Abbe numbers were about a quarter too high, and absorption near the edge was often only half the measured."}, "notes": ["r²SCAN+rVV10 misplaces the f levels of La, so the transitions from or to them are unreliable.", "The onsets share the error of HSE06's gap. In our tests on 13 compounds of Ru, Rh or Os without moments, to which it gave under 2.3 eV, HSE06's gap was always wider than the measured one, by 0.35 eV on average.", "The remaining notes are on the crystal's structure and ground state.", "Without spin–orbit coupling, a narrow gap in r²SCAN+rVV10 of a compound of Sb, Te, Hg or Tl can be too wide as well as too narrow."], "caution": "Some of these results are doubtful; see the notes after them.", "values": {"refractive_index_at_long_wavelengths": 3.73, "electronic_permittivity": 13.9, "refractive_index_at_589_nm": 4.63, "abbe_number": null, "onset_of_direct_absorption_at_1_per_μm_eV": 1.51, "onset_above_band_gap_eV": 0.27, "onset_of_direct_absorption_at_10_per_μm_eV": 1.66, "direct_absorption_at_589_nm_per_μm": 26, "efficiency_of_an_ideal_solar_cell_0.5_μm_thick_by_direct_absorption_percent": 24.6}, "structure": {"cell": {"a": 6.71}, "sites": [["La", "4a", 0, 0, 0], ["Rh", "4c", 0.25, 0.25, 0.25], ["Te", "4b", 0.5, 0.5, 0.5]], "relaxed_in": "r²SCAN+rVV10", "starting_structure": "a calculated one from the Alexandria database"}, "ground_state": {"method": "r²SCAN+rVV10", "program": "dft", "energy_above_hull_meV_per_atom": 40, "magnetic_order": "none"}, "notes_on_the_results": {"notes": ["Every transition is moved up by 0.35 eV, which makes the least direct gap 1.51 eV, as in HSE06. The band gap in HSE06 is 1.25 eV, and without phonons nothing is absorbed between the two.", "The transition across r²SCAN+rVV10's least direct gap, at Γ, is allowed: its Kane energy 2|p|²/m is 4.26 eV, as a mean over polarisations. Several states lie at each end, and the Kane energy is summed over those at one end. Another strong transition lies only 0.10 eV higher, and isn't counted.", "Up to 9 eV, the mean ε₂, smoothed by 0.1 eV, has peaks of 20 at 2.5 eV, 19 at 3.8 eV and 13 at 5.9 eV.", "Light of 589 nm lies above the direct gap, so the index there is the real part of a complex one, which we haven't tested and which can change fast with the wavelength. The index doesn't rise from 656 nm to 486, where it is 4.64 and 3.71, so it has no Abbe number.", "Sunlight (AM1.5G) offers 37.8 mA/cm² above the band gap of 1.25 eV, of which a film 500 nm thick on a mirror, with no reflection at its front, absorbs 28.4 by direct transitions. With only the radiative loss of a perfect absorber with that gap, a film's efficiency would be 24.6%.", "Spin–orbit coupling, which is left out, narrows the least direct gap by 0.13 eV, and may move the onsets by as much.", "The remaining notes are on the crystal's structure and ground state.", "Another structure of this formula, one from Alexandria in space group P-6m2, lies 18 meV per atom below the crystal."]}, "run_times": {"this_property": ["HSE06 single point with band energies (3 atoms, 6×6×6 k-mesh, bands at 3 k-points): 13 s on 16 vCPUs (AMD EPYC).", "HSE06 single point (3 atoms, 6×6×6 k-mesh): 11 s on 16 vCPUs (AMD EPYC).", "r²SCAN+rVV10 single point with independent-particle optics (3 atoms, 432 k-points, 54 bands, k·p interpolation between the k-points): 16 s on 4 vCPUs (AMD EPYC).", "r²SCAN+rVV10 single point with independent-particle optics (3 atoms, 432 k-points, 1 k-point for the optics, 23 empty bands): 11 s on 4 vCPUs (AMD EPYC).", "Together these used 8.2 vCPU-minutes."]}}